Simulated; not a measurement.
{"material": "amorphous SiO₂/largely crystalline HfO₂ with an oxide layer of 75% Nb and 25% Be", "family": "dipole layers between amorphous silica and largely crystalline hafnia", "design": {"dopant": "Nb", "codopant": "Be", "share": 25}, "added_cations_1e14_per_cm2": {"Be": 1.81, "Nb": 5.44}, "method": "Learned potentials made this structure. NEP89 quenched the two films, and PET-MAD relaxed them, and then, with every mass set to 25 u, melted the middle of the stack at 5000 K, held it at 3200 K for 4.5 ps, cooled it to 1400 K in 9 ps and then to 100 K, and relaxed it. r²SCAN at 500 eV (PAW, Γ point, dipole correction) then relaxed it for up to 12 steps, towards 0.12 eV/Å. Atoms tagged 0 stayed where the potentials put them, and those tagged 2 moved as one body. The undoped stacks' and crystalline oxides' values were calculated beforehand in the DFT code, with the same PAW files. A threshold shift is the vacuum step of a blank, which is the same stack with a layer of HfO₂, less this stack's.", "check_against_measurements": "This method missed its check: for six elements, differences between mean shifts were 0.32 V off, where 0.25 was allowed and predicting no change gives 0.44. That supports a large change's direction, and not its size. The other quantities are unchecked. No measured shift was compared for Be. No measured shift was compared for Nb.", "limits": "There is no silicon channel, gate metal or fixed charge, and the layer was put at the interface by hand. The potentials have no explicit long-range electrostatics. PET-MAD's energies favour large dipoles more than r²SCAN's do, so it probably exaggerates differences between layers. The slab's free faces can set its gap. The melt's height is fixed by an assumed volume for each oxide, which the added thickness mostly repeats.", "note": "This is one small glass. Its step scatters from glass to glass by 0.6 to 1.2 V, depending on the layer, so only the mean of many is a prediction. A state's shares are as the DFT code divides it among the atoms, and another division would give other shares.", "zero_of_the_shifts": "The blank only adds HfO₂ to HfO₂, which should shift nothing, yet its vacuum step lies 0.26 ± 0.05 V from that of the stack with no layer, for an unknown cause. So the zero of these shifts is unsure by about that much, and those from the blank were mostly more negative than the measured ones. This layer's mean shift is negative from the blank and positive from the stack with no layer, so the calculation doesn't show which way it moves a threshold.", "threshold_shift_of_all_cells_V": {"mean": -0.161, "standard_error": 0.064, "cells": 128, "mean_from_the_stack_with_no_layer": 0.104}, "r2SCAN": {"vacuum_step_hafnia_less_silica_eV": -0.836, "slab_gap_eV": 2.741, "highest_filled_state_shares": {"O": 0.94, "Si": 0.0, "Hf": 0.06, "Nb": 0.0, "Be": 0.0}, "lowest_empty_state_shares": {"O": 0.33, "Si": 0.03, "Hf": 0.0, "Nb": 0.64, "Be": 0.0}, "threshold_shift_V": -0.132, "largest_force_left_eV_per_angstrom": 0.282, "dopants": {"Be": {"effective_coordination_number": 2.92, "oxygen_bond_angstrom": 1.536, "share_of_its_oxygens_on_Si": 0.67, "share_of_its_oxygens_on_Hf": 0.33}, "Nb": {"effective_coordination_number": 4.32, "oxygen_bond_angstrom": 1.895, "share_of_its_oxygens_on_Si": 0.5, "share_of_its_oxygens_on_Hf": 0.29}}, "Si_O_Si_bridges": 38, "oxygens_on_one_Si": 20, "O_O_bonds": 0}, "structure_from_the_learned_potentials": {"cell_angstrom": [10.5, 10.5, 29.0], "elements": "O O O Si O O Si O O Si Si Si O O Si Si O Si O Si O Si Si Si O O Si O Si O O O Si Si O O Si O O Si O O Si O O O O O O O O O O Si O Si Si O O Si O O O O O O O O Si O O O O Hf Hf O O O O O O O O Hf Hf O O Hf O O O Hf O O O O Hf Hf O O O O Hf O Hf O O O Hf O Hf Hf O O O O O Hf Hf Hf O O O Hf Hf O O Hf O Hf O O O Hf O Hf O O O O Hf O Hf O O O O O O Nb Nb O O Nb O O O Be O O Nb O O Nb O Be Nb O O", "tags": "0110111100111100010000100000110111010111101111010000110011100111100010102121122122212112121111111122221112222122121112211221221112222211211222111111111111111111111111111", "positions_angstrom": [[9.99, 1.163, 5.23], [6.849, 1.006, 10.971], [5.162, 2.086, 15.386], [6.334, 0.602, 7.019], [10.326, 8.072, 9.164], [6.692, 4.753, 17.912], [6.21, 5.754, 19.08], [10.078, 1.883, 15.585], [8.33, 4.993, 7.722], [7.31, 4.896, 8.986], [9.682, 2.528, 9.2], [4.567, 8.654, 9.759], [8.076, 9.212, 10.344], [0.622, 2.276, 13.269], [10.016, 8.405, 7.61], [2.273, 7.023, 6.84], [2.165, 5.665, 5.942], [10.139, 5.323, 15.256], [5.89, 4.426, 8.306], [10.462, 2.546, 6.019], [2.137, 4.033, 8.011], [7.879, 7.685, 5.796], [3.483, 3.445, 11.11], [8.198, 4.75, 6.105], [9.816, 9.944, 7.109], [5.176, 10.099, 6.467], [4.969, 8.501, 6.689], [7.59, 0.715, 6.001], [3.388, 0.586, 10.77], [7.02, 6.104, 9.963], [8.616, 7.689, 7.234], [3.213, 2.079, 10.245], [0.618, 3.282, 11.967], [0.137, 6.985, 10.322], [2.608, 6.528, 8.365], [8.361, 3.565, 9.554], [9.007, 10.452, 5.784], [2.198, 3.714, 12.025], [3.489, 4.73, 10.12], [7.744, 0.221, 9.799], [3.196, 8.026, 10.324], [3.49, 7.952, 6.245], [7.46, 4.449, 13.897], [9.23, 6.624, 11.047], [9.075, 1.05, 9.525], [2.022, 10.242, 11.004], [8.546, 9.016, 5.033], [10.121, 4.467, 12.278], [6.987, 0.029, 8.384], [0.841, 7.789, 6.889], [8.214, 6.169, 5.262], [1.482, 3.083, 5.658], [7.595, 5.442, 12.631], [2.222, 8.68, 11.448], [6.249, 7.796, 5.951], [5.566, 3.624, 6.907], [2.275, 5.182, 9.145], [8.803, 4.539, 14.782], [0.279, 2.729, 10.422], [2.477, 4.132, 6.426], [10.492, 2.224, 7.601], [7.732, 8.199, 12.925], [4.35, 10.274, 9.747], [5.662, 8.266, 10.905], [7.24, 2.881, 13.309], [5.664, 2.043, 7.22], [4.088, 3.887, 6.279], [4.992, 8.235, 8.278], [0.839, 2.594, 14.869], [6.736, 4.058, 5.858], [0.867, 5.6, 9.878], [9.41, 3.754, 5.675], [3.455, 0.403, 21.954], [8.85, 0.452, 19.864], [2.043, 5.66, 22.438], [6.132, 0.13, 13.646], [2.349, 9.196, 20.281], [8.664, 2.161, 23.918], [8.665, 9.157, 23.919], [2.251, 5.777, 20.188], [0.928, 0.41, 22.153], [6.179, 3.911, 22.154], [0.606, 9.161, 23.965], [3.667, 3.657, 19.778], [9.959, 0.409, 23.546], [9.914, 5.563, 20.103], [0.65, 9.525, 13.62], [2.044, 9.159, 22.439], [4.76, 2.095, 20.093], [8.664, 5.661, 23.921], [0.821, 4.224, 15.165], [8.77, 3.766, 19.897], [4.799, 5.346, 19.814], [2.112, 3.84, 18.408], [4.491, 3.082, 17.614], [6.343, 9.162, 16.427], [3.732, 7.411, 19.801], [3.74, 1.291, 16.605], [8.707, 7.404, 21.961], [3.414, 9.157, 23.912], [8.707, 0.405, 21.962], [0.605, 2.16, 23.966], [1.274, 9.139, 18.459], [4.872, 0.184, 18.024], [0.779, 5.437, 18.667], [6.18, 0.412, 22.153], [3.454, 3.907, 21.955], [0.926, 3.91, 22.15], [4.707, 7.41, 23.54], [0.318, 7.39, 18.674], [7.295, 9.161, 22.446], [2.042, 2.161, 22.438], [7.608, 9.149, 20.289], [5.853, 2.16, 23.967], [8.138, 7.542, 18.197], [9.931, 5.85, 16.814], [7.586, 2.182, 20.278], [4.706, 0.409, 23.539], [9.959, 3.909, 23.544], [8.79, 0.826, 16.551], [2.237, 2.109, 20.329], [0.929, 7.409, 22.152], [6.18, 7.411, 22.155], [0.924, 2.186, 18.766], [4.707, 3.909, 23.539], [5.854, 5.659, 23.967], [4.894, 9.17, 20.055], [6.302, 9.207, 18.517], [3.023, 8.652, 12.851], [7.294, 2.161, 22.445], [3.412, 2.158, 23.909], [3.414, 5.661, 23.91], [0.607, 5.658, 23.965], [9.959, 7.409, 23.544], [2.341, 0.621, 18.217], [9.171, 7.588, 19.891], [3.456, 7.405, 21.954], [10.088, 2.134, 20.267], [7.737, 0.119, 18.199], [8.704, 3.908, 21.962], [7.294, 5.66, 22.447], [5.854, 9.162, 23.966], [3.793, 0.389, 19.83], [10.179, 9.382, 19.902], [5.346, 8.102, 14.144], [7.389, 5.631, 20.225], [2.803, 7.851, 18.155], [0.932, 7.76, 11.486], [4.175, 0.606, 12.239], [6.041, 1.685, 12.524], [7.083, 8.501, 14.918], [6.235, 4.602, 14.971], [3.655, 10.175, 15.299], [7.437, 7.656, 11.213], [10.072, 3.719, 18.339], [7.532, 2.373, 16.702], [10.144, 0.719, 18.069], [9.013, 5.377, 11.991], [0.708, 9.078, 16.447], [4.883, 3.137, 11.907], [6.02, 3.39, 16.468], [10.482, 6.718, 14.452], [5.621, 7.221, 18.653], [10.398, 8.622, 14.86], [2.166, 2.058, 15.635], [8.629, 6.741, 16.996], [4.349, 9.628, 13.746], [8.705, 9.728, 15.182], [7.942, 7.074, 15.617]]}, "structure_after_r2SCAN": {"cell_angstrom": [10.5, 10.5, 29.0], "elements": "O O O Si O O Si O O Si Si Si O O Si Si O Si O Si O Si Si Si O O Si O Si O O O Si Si O O Si O O Si O O Si O O O O O O O O O O Si O Si Si O O Si O O O O O O O O Si O O O O Hf Hf O O O O O O O O Hf Hf O O Hf O O O Hf O O O O Hf Hf O O O O Hf O Hf O O O Hf O Hf Hf O O O O O Hf Hf Hf O O O Hf Hf O O Hf O Hf O O O Hf O Hf O O O O Hf O Hf O O O O O O Nb Nb O O Nb O O O Be O O Nb O O Nb O Be Nb O O", "tags": "0110111100111100010000100000110111010111101111010000110011100111100010102121122122212112121111111122221112222122121112211221221112222211211222111111111111111111111111111", "positions_angstrom": [[9.99, 1.163, 5.23], [6.797, 0.999, 10.985], [4.965, 2.107, 15.071], [6.334, 0.602, 7.019], [10.325, 8.096, 9.154], [6.362, 4.782, 17.653], [5.861, 5.777, 18.821], [9.954, 1.984, 15.564], [8.33, 4.993, 7.722], [7.31, 4.896, 8.986], [9.658, 2.53, 9.165], [4.543, 8.686, 9.74], [8.076, 9.229, 10.306], [0.401, 2.219, 13.14], [10.016, 8.405, 7.61], [2.273, 7.023, 6.84], [2.165, 5.665, 5.942], [10.056, 5.348, 15.041], [5.89, 4.426, 8.306], [10.462, 2.546, 6.019], [2.137, 4.033, 8.011], [7.879, 7.685, 5.796], [3.417, 3.436, 11.127], [8.198, 4.75, 6.105], [9.816, 9.944, 7.109], [5.176, 10.099, 6.467], [4.969, 8.501, 6.689], [7.59, 0.715, 6.001], [3.329, 0.596, 10.698], [6.977, 6.149, 9.886], [8.616, 7.689, 7.234], [3.177, 2.102, 10.206], [0.529, 3.267, 11.89], [0.098, 6.958, 10.266], [2.608, 6.528, 8.365], [8.338, 3.57, 9.548], [9.007, 10.452, 5.784], [2.117, 3.654, 12.036], [3.427, 4.742, 10.164], [7.714, 0.242, 9.812], [3.175, 8.057, 10.304], [3.49, 7.952, 6.245], [7.349, 4.462, 13.755], [9.18, 6.597, 10.94], [9.043, 1.069, 9.52], [1.952, 10.258, 10.889], [8.546, 9.016, 5.033], [10.043, 4.462, 12.182], [6.987, 0.029, 8.384], [0.841, 7.789, 6.889], [8.214, 6.169, 5.262], [1.482, 3.083, 5.658], [7.498, 5.409, 12.462], [2.127, 8.703, 11.368], [6.249, 7.796, 5.951], [5.566, 3.624, 6.907], [2.254, 5.182, 9.139], [8.668, 4.606, 14.659], [0.28, 2.75, 10.335], [2.477, 4.132, 6.426], [10.492, 2.224, 7.601], [7.8, 8.176, 12.834], [4.311, 10.3, 9.682], [5.638, 8.322, 10.889], [7.205, 2.857, 13.243], [5.664, 2.043, 7.22], [4.088, 3.887, 6.279], [4.992, 8.235, 8.278], [0.675, 2.596, 14.713], [6.736, 4.058, 5.858], [0.814, 5.576, 9.808], [9.41, 3.754, 5.675], [3.038, 0.406, 21.7], [8.515, 0.447, 19.635], [1.625, 5.662, 22.185], [6.061, 0.054, 13.618], [1.975, 9.223, 20.028], [8.246, 2.164, 23.665], [8.248, 9.16, 23.666], [1.906, 5.755, 19.948], [0.51, 0.413, 21.9], [5.761, 3.914, 21.9], [0.188, 9.164, 23.712], [3.28, 3.692, 19.56], [9.542, 0.412, 23.292], [9.552, 5.537, 19.869], [0.29, 9.48, 13.375], [1.626, 9.162, 22.185], [4.367, 2.127, 19.853], [8.247, 5.664, 23.667], [0.713, 4.225, 14.965], [8.393, 3.758, 19.637], [4.436, 5.356, 19.52], [1.789, 3.843, 18.128], [4.238, 3.081, 17.318], [6.085, 8.991, 16.261], [3.372, 7.439, 19.545], [3.545, 1.305, 16.397], [8.289, 7.407, 21.708], [2.996, 9.16, 23.658], [8.29, 0.408, 21.709], [0.188, 2.163, 23.713], [0.885, 9.174, 18.229], [4.625, 0.21, 17.833], [0.438, 5.428, 18.443], [5.762, 0.415, 21.9], [3.037, 3.91, 21.702], [0.509, 3.912, 21.897], [4.29, 7.412, 23.287], [0.028, 7.394, 18.53], [6.878, 9.164, 22.193], [1.624, 2.164, 22.185], [7.242, 9.152, 20.04], [5.436, 2.163, 23.713], [7.877, 7.466, 17.967], [9.84, 5.909, 16.588], [7.21, 2.177, 20.015], [4.289, 0.412, 23.285], [9.542, 3.912, 23.291], [8.575, 0.878, 16.358], [1.841, 2.121, 20.074], [0.511, 7.412, 21.899], [5.763, 7.414, 21.902], [0.585, 2.192, 18.492], [4.29, 3.912, 23.286], [5.436, 5.662, 23.714], [4.53, 9.176, 19.844], [5.978, 9.227, 18.335], [2.824, 8.702, 12.818], [6.876, 2.164, 22.192], [2.995, 2.161, 23.656], [2.996, 5.664, 23.657], [0.189, 5.661, 23.712], [9.542, 7.412, 23.291], [2.077, 0.663, 17.943], [8.84, 7.564, 19.684], [3.039, 7.408, 21.7], [9.716, 2.143, 19.986], [7.46, 0.107, 17.926], [8.287, 3.911, 21.709], [6.877, 5.663, 22.194], [5.436, 9.165, 23.713], [3.436, 0.4, 19.599], [9.814, 9.37, 19.716], [5.272, 8.072, 13.887], [7.009, 5.632, 19.986], [2.471, 7.916, 17.908], [0.902, 7.71, 11.422], [4.1, 0.582, 12.176], [5.959, 1.666, 12.545], [6.928, 8.652, 14.719], [6.074, 4.655, 14.747], [3.556, 10.096, 15.22], [7.41, 7.672, 11.136], [9.714, 3.72, 18.085], [7.297, 2.417, 16.483], [9.906, 0.615, 17.888], [8.93, 5.355, 11.866], [0.294, 9.041, 16.216], [4.808, 3.116, 11.931], [5.78, 3.42, 16.223], [10.44, 6.683, 14.19], [5.292, 7.254, 18.421], [10.048, 8.554, 14.604], [2.03, 2.014, 15.345], [8.565, 6.861, 16.762], [4.22, 9.597, 13.646], [8.432, 9.952, 14.939], [8.108, 7.364, 15.353]]}, "run_times": ["melt and quench of 2 cells with the learned potential PET-MAD, 64 runs (169 atoms): 3,645 to 6,798 s each on 4 vCPUs (AMD EPYC).", "r²SCAN relaxation, 128 runs (169 atoms): 113 to 1,267 s each on 16 vCPUs (AMD EPYC, Intel Xeon).", "HSE06 single point, 4 runs (169 atoms): 490 to 841 s each on 16 vCPUs (AMD EPYC, Intel Xeon)."]}